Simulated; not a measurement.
{"formula": "Rb2NaCrF6", "space_group": "Fm-3m", "property": "effective masses", "method": {"name": "r²SCAN+U without spin–orbit coupling or phonons, as the bare bands' conductivity masses, averaged over each edge's carriers at 300 K", "program": "The DFT code and BoltzTraP2 26.3.1"}, "notes": ["The distance to the next band is the least at one k-point, among the states within 0.1 eV of the edge.", "A density-of-states mass is that of one band with both spins which would hold as many carriers.", "The moments are held in their order, which a real crystal may have lost at 300 K. Another order, even of nearly the same energy, can halve or double a heavy mass.", "These masses can depend strongly on the U, and with the same U two codes differed by a quarter in one of our tests. Real carriers in such a crystal may hop as small polarons, which are left out.", "The remaining notes are on the crystal's structure and ground state.", "In our tests on five chlorides and bromides, the gap in r²SCAN with a U was up to 1.5 eV too narrow. We have tested no fluoride, whose gap may be several eV too narrow.", "r²SCAN+U can choose the wrong magnetic order, or give one to a crystal that really has none."], "caution": "Some of these results are doubtful; see the notes after them.", "values": {"electron_mass_mₑ": 3.6, "electron_density_of_states_mass_mₑ": 4.0, "effective_density_of_conduction_states_at_300_K_per_cm3": 2e+20, "conduction_bottom_at": "X", "distance_to_the_next_conduction_band_of_its_spin_eV": 0.18, "distance_to_the_conduction_bottom_of_the_other_spin_eV": 0.93, "hole_mass_mₑ": 22, "hole_density_of_states_mass_mₑ": 26, "effective_density_of_valence_states_at_300_K_per_cm3": 3.3e+21, "valence_top_at": "X", "distance_to_the_next_valence_band_of_its_spin_eV": 0.0, "distance_to_the_valence_top_of_the_other_spin_eV": 2.19}, "structure": {"cell": {"a": 8.398}, "sites": [["Rb", "8c", 0.25, 0.25, 0.25], ["Na", "4a", 0, 0, 0], ["Cr", "4b", 0.5, 0.5, 0.5], ["F", "24e", 0.2712, 0, 0]], "relaxed_in": "r²SCAN+U (U = 1 eV on Cr)", "starting_structure": "a measured one from the Crystallography Open Database"}, "ground_state": {"method": "r²SCAN+U", "program": "dft", "energy_above_hull_meV_per_atom": 0, "magnetic_order": "ferromagnetic", "kind_of_order_is_decided_in_this_method": false}, "notes_on_the_results": {"notes": ["Two bands of one spin meet at the valence top.", "The remaining notes are on the crystal's structure and ground state.", "The magnetic order is undecided, since the lowest states are too close to rank with confidence.", "The gap depends on the order: in r²SCAN+U and on the same k-points, another state, with opposed spins and no net moment, has a gap that is 0.07 eV wider."], "on_the_method": {"known_error": "We have no test on magnets or on bands as narrow as its electrons' and holes', whose masses depend strongly on the functional and the U, and whose real carriers often hop as small polarons."}}, "run_times": {"this_property": ["r²SCAN+U single point with band energies, 3 runs (10 atoms, 432 k-points, spin-polarised): from 10 s (bands at 1 k-point) to 14 s (bands at 20 k-points) on 4 vCPUs (AMD EPYC), summing to 36 s.", "r²SCAN+U single point with band energies, 3 runs (10 atoms, 432 k-points, spin-polarised): from 9 s (bands at 75 k-points) to 22 s (bands at 320 k-points) on 16 vCPUs (AMD EPYC), summing to 49 s.", "BoltzTraP2, band interpolation and Boltzmann transport (10 atoms, 5 bands, 82 irreducible k-points): 7 s on 4 vCPUs (AMD EPYC).", "Together these used 16 vCPU-minutes."]}}